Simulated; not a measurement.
{"series": "recombinative desorption, as the reaction changes (crystal: Si; face: (001)-2×1; cover of the other sites: none; site: neighbouring atoms of two dimers in one row; a guest atom: with one Ga atom in the nearest like top site that isn't bonded to the site)", "what_changes": "the reaction", "about": "These values are gathered from the members' own records, and the series may have further members that aren't given here. A pair of members is compared in the methods that have both. The methods disagree on it if two put it in opposite orders, each by more than any stated margin, and it's otherwise too close to tell if one is within that margin. Signs are counted likewise. A percentage is null where the mean size is within the margin. Agreement between methods doesn't show that they're right.", "quantities": [{"quantity": "the barrier from the lowest earlier minimum on the surface to the saddle, in eV", "methods_and_checks": ["Plane-wave PAW DFT on slabs in the DFT code, with no zero-point terms. A learned potential proposed the structures, r²SCAN+rVV10 converged them, and any other method is a single point on those. This sort of step missed our check against measurements. Against 6 measured barriers to the desorption of H₂ from Si, Ge and diamond, and of HCl and HBr from Ge, with zero-point terms added and the lowest of our mechanisms for each, r²SCAN+rVV10 was off by 0.33 eV on average (15% of their mean size), and too high in 4. On the same structures the error was 0.34 eV (15%) in HSE06-D3(BJ), 0.43 eV (19%) in rev-vdW-DF2, 0.49 eV (21%) in RPBE. Of 8 differences over 0.3 eV between those cases, r²SCAN+rVV10 had the right sign in 8, and was off by 0.63 eV (39%) on average. Most of the references rest on desorption peaks with an assumed prefactor, and are uncertain by about 15%. The largest misses, on diamond, are each for one mechanism. RPBE has no dispersion term, so can put a state that dispersion binds, as it does a large adsorbed molecule, far too high. The methods' agreement is therefore also counted without it."], "members": [{"member": "Cl* + H* → HCl(g), at neighbouring atoms of two dimers in one row (Si–Cl and Si–H)", "note": "Its own record lists a doubt. Its saddle is very loose, or another motion's.", "r²SCAN+rVV10": 2.53, "HSE06-D3(BJ)": 2.39, "rev-vdW-DF2": 2.11, "RPBE": 2.09}, {"member": "H* + H* → H₂(g), at neighbouring atoms of two dimers in one row (Si–H and Si–H)", "note": "Its own record lists a doubt. In one of its states a bare dimer is flat, and the methods disagree on what that costs.", "r²SCAN+rVV10": 2.24, "HSE06-D3(BJ)": 2.21, "rev-vdW-DF2": 1.99, "RPBE": 2.04}], "agreement": {"margin": 0.03, "all methods but RPBE": {"on_each_member's_sign": {"agree": 2, "disagree": 0}, "on_each_pair's_order": {"agree": 1, "disagree": 0}}, "all methods": {"on_each_member's_sign": {"agree": 2, "disagree": 0}, "on_each_pair's_order": {"agree": 1, "disagree": 0}}, "HSE06-D3(BJ) against r²SCAN+rVV10": {"on_each_member's_sign": {"agree": 2, "disagree": 0}, "on_each_pair's_order": {"agree": 1, "disagree": 0}, "mean_difference": -0.085, "mean_absolute_difference_as_percent_of_the_mean_size": 3.6, "mean_absolute_difference_in_changes_between_members_as_percent_of_their_mean_size": 37.9}, "rev-vdW-DF2 against r²SCAN+rVV10": {"on_each_member's_sign": {"agree": 2, "disagree": 0}, "on_each_pair's_order": {"agree": 1, "disagree": 0}, "mean_difference": -0.335, "mean_absolute_difference_as_percent_of_the_mean_size": 14.0, "mean_absolute_difference_in_changes_between_members_as_percent_of_their_mean_size": 58.6}, "RPBE against r²SCAN+rVV10": {"on_each_member's_sign": {"agree": 2, "disagree": 0}, "on_each_pair's_order": {"agree": 1, "disagree": 0}, "mean_difference": -0.32, "mean_absolute_difference_as_percent_of_the_mean_size": 13.4, "mean_absolute_difference_in_changes_between_members_as_percent_of_their_mean_size": 82.8}}}, {"quantity": "the largest rise on the whole way from the reactants to the products, any desorption included, in eV", "methods_and_checks": ["Plane-wave PAW DFT on slabs in the DFT code, with no zero-point terms. A learned potential proposed the structures, r²SCAN+rVV10 converged them, and any other method is a single point on those. This sort of step missed our check against measurements. Against 6 measured barriers to the desorption of H₂ from Si, Ge and diamond, and of HCl and HBr from Ge, with zero-point terms added and the lowest of our mechanisms for each, r²SCAN+rVV10 was off by 0.33 eV on average (15% of their mean size), and too high in 4. On the same structures the error was 0.34 eV (15%) in HSE06-D3(BJ), 0.43 eV (19%) in rev-vdW-DF2, 0.49 eV (21%) in RPBE. Of 8 differences over 0.3 eV between those cases, r²SCAN+rVV10 had the right sign in 8, and was off by 0.63 eV (39%) on average. Most of the references rest on desorption peaks with an assumed prefactor, and are uncertain by about 15%. The largest misses, on diamond, are each for one mechanism. RPBE has no dispersion term, so can put a state that dispersion binds, as it does a large adsorbed molecule, far too high. The methods' agreement is therefore also counted without it."], "members": [{"member": "Cl* + H* → HCl(g), at neighbouring atoms of two dimers in one row (Si–Cl and Si–H)", "note": "Its own record lists a doubt.", "r²SCAN+rVV10": 2.8, "HSE06-D3(BJ)": 2.7, "rev-vdW-DF2": 2.36, "RPBE": 2.09}, {"member": "H* + H* → H₂(g), at neighbouring atoms of two dimers in one row (Si–H and Si–H)", "note": "Its own record lists a doubt. In one of its states a bare dimer is flat, and the methods disagree on what that costs.", "r²SCAN+rVV10": 2.24, "HSE06-D3(BJ)": 2.21, "rev-vdW-DF2": 1.99, "RPBE": 2.04}], "agreement": {"margin": 0.03, "all methods but RPBE": {"on_each_member's_sign": {"agree": 2, "disagree": 0}, "on_each_pair's_order": {"agree": 1, "disagree": 0}}, "all methods": {"on_each_member's_sign": {"agree": 2, "disagree": 0}, "on_each_pair's_order": {"agree": 1, "disagree": 0}}, "HSE06-D3(BJ) against r²SCAN+rVV10": {"on_each_member's_sign": {"agree": 2, "disagree": 0}, "on_each_pair's_order": {"agree": 1, "disagree": 0}, "mean_difference": -0.065, "mean_absolute_difference_as_percent_of_the_mean_size": 2.6, "mean_absolute_difference_in_changes_between_members_as_percent_of_their_mean_size": 12.5}, "rev-vdW-DF2 against r²SCAN+rVV10": {"on_each_member's_sign": {"agree": 2, "disagree": 0}, "on_each_pair's_order": {"agree": 1, "disagree": 0}, "mean_difference": -0.345, "mean_absolute_difference_as_percent_of_the_mean_size": 13.7, "mean_absolute_difference_in_changes_between_members_as_percent_of_their_mean_size": 33.9}, "RPBE against r²SCAN+rVV10": {"on_each_member's_sign": {"agree": 2, "disagree": 0}, "on_each_pair's_order": {"agree": 1, "disagree": 0}, "mean_difference": -0.455, "mean_absolute_difference_as_percent_of_the_mean_size": 18.1, "mean_absolute_difference_in_changes_between_members_as_percent_of_their_mean_size": 91.1}}}, {"quantity": "the reaction energy, in eV", "methods_and_checks": ["Plane-wave PAW DFT on slabs in the DFT code, with no zero-point terms. A learned potential proposed the structures, r²SCAN+rVV10 converged them, and any other method is a single point on those. This sort of step missed our check against measurements. Against 6 measured barriers to the desorption of H₂ from Si, Ge and diamond, and of HCl and HBr from Ge, with zero-point terms added and the lowest of our mechanisms for each, r²SCAN+rVV10 was off by 0.33 eV on average (15% of their mean size), and too high in 4. On the same structures the error was 0.34 eV (15%) in HSE06-D3(BJ), 0.43 eV (19%) in rev-vdW-DF2, 0.49 eV (21%) in RPBE. Of 8 differences over 0.3 eV between those cases, r²SCAN+rVV10 had the right sign in 8, and was off by 0.63 eV (39%) on average. Most of the references rest on desorption peaks with an assumed prefactor, and are uncertain by about 15%. The largest misses, on diamond, are each for one mechanism. RPBE has no dispersion term, so can put a state that dispersion binds, as it does a large adsorbed molecule, far too high. The methods' agreement is therefore also counted without it."], "members": [{"member": "Cl* + H* → HCl(g), at neighbouring atoms of two dimers in one row (Si–Cl and Si–H)", "note": "Its own record lists a doubt.", "r²SCAN+rVV10": 2.8, "HSE06-D3(BJ)": 2.7, "rev-vdW-DF2": 2.36, "RPBE": 2.05}, {"member": "H* + H* → H₂(g), at neighbouring atoms of two dimers in one row (Si–H and Si–H)", "note": "Its own record lists a doubt. In one of its states a bare dimer is flat, and the methods disagree on what that costs.", "r²SCAN+rVV10": 1.96, "HSE06-D3(BJ)": 1.88, "rev-vdW-DF2": 1.51, "RPBE": 1.38}], "agreement": {"margin": 0.03, "all methods but RPBE": {"on_each_member's_sign": {"agree": 2, "disagree": 0}, "on_each_pair's_order": {"agree": 1, "disagree": 0}}, "all methods": {"on_each_member's_sign": {"agree": 2, "disagree": 0}, "on_each_pair's_order": {"agree": 1, "disagree": 0}}, "HSE06-D3(BJ) against r²SCAN+rVV10": {"on_each_member's_sign": {"agree": 2, "disagree": 0}, "on_each_pair's_order": {"agree": 1, "disagree": 0}, "mean_difference": -0.09, "mean_absolute_difference_as_percent_of_the_mean_size": 3.8, "mean_absolute_difference_in_changes_between_members_as_percent_of_their_mean_size": 2.4}, "rev-vdW-DF2 against r²SCAN+rVV10": {"on_each_member's_sign": {"agree": 2, "disagree": 0}, "on_each_pair's_order": {"agree": 1, "disagree": 0}, "mean_difference": -0.445, "mean_absolute_difference_as_percent_of_the_mean_size": 18.7, "mean_absolute_difference_in_changes_between_members_as_percent_of_their_mean_size": 1.2}, "RPBE against r²SCAN+rVV10": {"on_each_member's_sign": {"agree": 2, "disagree": 0}, "on_each_pair's_order": {"agree": 1, "disagree": 0}, "mean_difference": -0.665, "mean_absolute_difference_as_percent_of_the_mean_size": 27.9, "mean_absolute_difference_in_changes_between_members_as_percent_of_their_mean_size": 20.2}}}]}